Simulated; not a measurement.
{"formula": "TaS3", "space_group": "P2_1/m", "property": "vacancy", "of": {"defect": "S vacancy", "site": ["S", "2e", 0.8397, 0.25, 0.9315], "charge": 0}, "method": {"name": "r²SCAN+rVV10 supercell, relaxed in a fixed cell", "program": "dft", "known_error": "In 25 pure metals the vacancy's energy was 0.3 eV from the measured one on average and up to 1.1 eV off; no alloy or metallic compound was checked, and of magnetic compounds only two oxides, whose O vacancies were 0.3 and 0.9 eV too high."}, "notes": ["It is in a supercell of 72 atoms that repeats every 9.6 Å.", "In the compound the chemical potential of S is at most its element's, and wherever it is lower, the vacancy costs less by as much.", "An element's sites are numbered in the order in which the structure lists them.", "The values leave out spin–orbit coupling."], "values": {"formation_energy_with_its_atom_put_in_its_element_eV": 0.8, "the_same_with_no_atom_moved_eV": 1.55, "element_as": "orthorhombic S₈ (space group Fddd)", "change_of_net_moment_muB": 0.0}, "structure": {"cell": {"a": 9.562, "b": 3.349, "c": 14.738, "beta": 107.68}, "sites": [["Ta", "2e", 0.0241, 0.25, 0.3815], ["Ta", "2e", 0.339, 0.25, 0.041], ["Ta", "2e", 0.3945, 0.25, 0.7023], ["S", "2e", 0.1265, 0.25, 0.5643], ["S", "2e", 0.4053, 0.25, 0.2238], ["S", "2e", 0.4612, 0.25, 0.9062], ["S", "2e", 0.5847, 0.25, 0.4159], ["S", "2e", 0.7706, 0.25, 0.2535], ["S", "2e", 0.7717, 0.25, 0.5995], ["S", "2e", 0.8251, 0.25, 0.0693], ["S", "2e", 0.8397, 0.25, 0.9315], ["S", "2e", 0.9344, 0.25, 0.7343]], "relaxed_in": "r²SCAN+rVV10", "starting_structure": "a measured one from the Crystallography Open Database"}, "ground_state": {"method": "r²SCAN+rVV10", "program": "dft", "energy_above_hull_meV_per_atom": 0, "magnetic_order": "none"}, "notes_on_the_results": {"notes": ["Of the sites that DFT relaxed, the cheapest is S8.", "Relaxing moves the nearest atom, S, by 0.78 Å inwards.", "A learned potential (PET-OMat) gave DFT its first guesses, and found no other low minimum by pushing the atoms around this vacancy. From the undistorted crystal, DFT reached the same energy. Also relaxed: S7, at the same energy (its largest move is S's 1.29 Å); S9, 0.16 eV higher (its largest move is S's 1.18 Å); S6, 0.16 eV higher (its largest move is S's 0.94 Å); S4, 1.31 eV higher. Further sites were relaxed only with that potential, which puts S2, S3, S1 and S5 higher, though it can misrank them."]}, "run_times": {"this_property": ["The learned potential PET-OMat, relaxations of a supercell with a vacancy (71 atoms, 9 defect positions): 63 s on 16 vCPUs (AMD EPYC).", "r²SCAN+rVV10 relaxation in a fixed cell, 13 runs (12 k-points): from 55 s (71 atoms, 7 steps) to 2.1 min (71 atoms, 15 steps) on 16 vCPUs (AMD EPYC), summing to 18 min.", "r²SCAN+rVV10 single point, 32 runs: from 8 s (24 atoms, 36 k-points) to 2.4 min (71 atoms, 96 k-points) on 16 vCPUs (AMD EPYC), summing to 33 min.", "Together these used 14 vCPU-hours.", "Its runs, timed or not, include those on the perfect crystal, but not any shared ones behind its element's energy."]}}